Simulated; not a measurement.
{"formula": "TiIn2", "space_group": "P4/mmm", "property": "Bader charges", "method": {"name": "r²SCAN, with Bader's analysis of the density", "program": "our DFT code", "known_error": "In our tests on over 100 crystals, our DFT code's and VASP's mean charges of an element differed by 0.01 e in the median, and by about 0.3 e at most, in perchlorates, where our DFT code's match a calculation with all the electrons."}, "notes": ["A Bader charge is not an oxidation state: in a salt it's usually smaller, and in an alloy it also counts how the atoms share the space.", "Our own script averages the atoms' charges, and gives any maximum of the density on a bond between two like atoms of a non-metal or metalloid to those atoms.", "Electrons between the atoms, as in an electride, count as an atom's unless the density has a maximum there.", "The remaining notes are on the crystal's structure and ground state.", "r²SCAN can give a metal moments that are too large, or that the real one lacks, and can choose the wrong order."], "structure": {"cell": {"a": 3.037, "c": 7.106}, "sites": [["Ti", "1a", 0, 0, 0], ["In", "2h", 0.5, 0.5, 0.2982]], "relaxed_in": "r²SCAN", "starting_structure": "a calculated one from the Alexandria database"}, "values": {"mean_charges_e": {"Ti": 0.89, "In": -0.45}, "mean_basin_volumes_Å3": {"Ti": 14.2, "In": 25.7}}, "ground_state": {"method": "r²SCAN", "program": "our DFT code", "energy_above_hull_meV_per_atom": 62, "magnetic_order": "ferromagnetic"}, "run_times": {"this_property": ["Our DFT code, r²SCAN single point with Bader charges (3 atoms, 3,456 k-points, spin-polarised): 72 s on 4 vCPUs (Intel Xeon)."]}}